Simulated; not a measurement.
{"formula": "C3H13CaO11P", "space_group": "P2_1", "property": "refractive index and optical absorption", "method": {"name": "r²SCAN+rVV10 by independent particles, moved to HSE06's gap, without excitons, local fields, phonons or spin–orbit coupling", "program": "dft", "known_error": "In our tests on 54 crystals with direct gaps over 1.2 eV, it missed the refractive index measured below the gap by 3% on average, while Abbe numbers were about a quarter too high, and absorption near the edge was often only half the measured."}, "notes": ["Local fields would lower the index and the absorption most for light polarised perpendicular to its chains.", "The onsets share the error of HSE06's gap. In our tests on 19 crystals other than halides to which it gave over 6 eV, HSE06 missed the measured gap, mostly an edge of absorption, by 0.65 eV on average, and was usually too narrow.", "Coordinates of k are in the reciprocal axes of the conventional cell.", "The remaining notes are on the crystal's structure and ground state.", "The gap in r²SCAN+rVV10 is typically 20 to 30% too narrow, by our tests."], "structure": {"cell": {"a": 5.695, "b": 7.644, "c": 12.307, "beta": 103.21}, "sites": [["Ca", "2a", 0.2468, 0.0012, 0.2205], ["H", "2a", 0.0641, 0.8261, 0.8083], ["H", "2a", 0.0606, 0.8107, 0.397], ["H", "2a", 0.0536, 0.803, 0.0003], ["H", "2a", 0.1488, 0.4184, 0.6755], ["H", "2a", 0.1403, 0.4389, 0.9937], ["H", "2a", 0.1004, 0.1892, 0.4208], ["H", "2a", 0.1323, 0.1551, 0.7335], ["H", "2a", 0.2371, 0.6759, 0.8581], ["H", "2a", 0.251, 0.5082, 0.3911], ["H", "2a", 0.4275, 0.2624, 0.0801], ["H", "2a", 0.4265, 0.0221, 0.5848], ["H", "2a", 0.4648, 0.2879, 0.5262], ["H", "2a", 0.4681, 0.081, 0.0258], ["C", "2a", 0.3307, 0.6795, 0.585], ["C", "2a", 0.4146, 0.4433, 0.3796], ["C", "2a", 0.4421, 0.2658, 0.4362], ["P", "2a", 0.4939, 0.0597, 0.8058], ["O", "2a", 0.0018, 0.8818, 0.0521], ["O", "2a", 0.016, 0.3371, 0.6817], ["O", "2a", 0.0673, 0.7138, 0.8457], ["O", "2a", 0.131, 0.7395, 0.5323], ["O", "2a", 0.2108, 0.0403, 0.7614], ["O", "2a", 0.2456, 0.1546, 0.3929], ["O", "2a", 0.3599, 0.5585, 0.6558], ["O", "2a", 0.394, 0.4157, 0.2626], ["O", "2a", 0.4319, 0.7394, 0.2188], ["O", "2a", 0.434, 0.4907, 0.0764], ["O", "2a", 0.4557, 0.1373, 0.0968]], "relaxed_in": "r²SCAN+rVV10", "starting_structure": "a measured one from the Crystallography Open Database"}, "values": {"refractive_index_at_long_wavelengths": 1.53, "electronic_permittivity": 2.33, "refractive_index_at_589_nm": 1.54, "refractive_index_at_589_nm_by_polarisation": {"at 37° from a": 1.52, "along b": 1.54, "at 50° from c": 1.55}, "birefringence_at_long_wavelengths": 0.025, "birefringence_at_589_nm": 0.027, "abbe_number": 76, "onset_of_direct_absorption_at_1_per_μm_eV": 7.06, "onset_above_band_gap_eV": 0.37, "onset_of_direct_absorption_at_10_per_μm_eV": 7.89, "direct_absorption_at_589_nm_per_μm": 0, "efficiency_of_an_ideal_solar_cell_0.5_μm_thick_by_direct_absorption_percent": 0.0}, "ground_state": {"method": "r²SCAN+rVV10", "program": "dft", "energy_above_hull_meV_per_atom": 74, "magnetic_order": "none"}, "notes_on_the_results": {"notes": ["Every transition is moved up by 1.33 eV, which makes the least direct gap 6.90 eV, as in HSE06. The band gap in HSE06 is 6.69 eV, and without phonons nothing is absorbed between the two.", "The transition across r²SCAN+rVV10's least direct gap, at the zone-boundary point k = (0.5, 0, −0.5), is weak: its Kane energy 2|p|²/m is 0.09 eV, as a mean over polarisations. The first transition at that point whose mean Kane energy is 1 eV or more lies 1.63 eV higher.", "Some polarisation reaches 1 per μm at 6.90 eV, and at 7.34 eV all of them do, a spread of 0.44 eV. The first polarisation lies at 28° from a and the last at 8° from c, 84° apart.", "Up to 14 eV, the mean ε₂, smoothed, has peaks of 1.3 at 8.3 eV and 2.0 at 10.8 eV."]}, "run_times": {"this_property": ["HSE06 single point with band energies (58 atoms, 18 k-points, bands at 6 k-points): 48 s on 16 vCPUs (AMD EPYC).", "r²SCAN+rVV10 single point with independent-particle optics, 2 runs (58 atoms, 36 k-points): 38 s (1 k-point for the optics, 107 empty bands) and 6.5 min (150 empty bands) on 16 vCPUs (AMD EPYC).", "Together these used 2.1 vCPU-hours."]}}